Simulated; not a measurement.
{"formula": "Li2MnIrO6", "space_group": "C2", "property": "effective masses", "method": {"name": "r²SCAN+U without spin–orbit coupling or phonons, as the bare bands' conductivity masses, averaged over each edge's carriers at 300 K", "program": "The DFT code and BoltzTraP2 26.3.1"}, "notes": ["A carrier's mass is the harmonic mean over directions.", "The distance to the next band is the least at one k-point, among the states within 0.1 eV of the edge.", "Spin–orbit coupling on its heavy atoms can change the masses markedly.", "The moments are held in their order, which a real crystal may have lost at 300 K. Another order, even of nearly the same energy, can halve or double a heavy mass.", "Values are capped at 50 mₑ. A heavier mass is only rough, and the interpolation's noise can make it far too light.", "These masses can depend strongly on the U, and with the same U two codes differed by a quarter in one of our tests. Real carriers in such a crystal may hop as small polarons, which are left out.", "The remaining notes are on the crystal's structure and ground state.", "The magnetic orders were compared without spin–orbit coupling, which is strong on Ir, and can change which is lowest.", "r²SCAN+U can choose the wrong magnetic order, or give one to a crystal that really has none."], "caution": "Some of these results are doubtful; see the notes after them.", "structure": {"cell": {"a": 4.91, "b": 8.896, "c": 4.927, "beta": 105.62}, "sites": [["Li", "2a", 0, 0, 0], ["Li", "2a", 0, 0.2981, 0], ["Mn", "2b", 0, 0.8169, 0.5], ["Ir", "2b", 0, 0.4917, 0.5], ["O", "4c", 0.2036, 0.6551, 0.7198], ["O", "4c", 0.2413, 0.9593, 0.7288], ["O", "4c", 0.2514, 0.8449, 0.2726]], "relaxed_in": "r²SCAN+U (U = 1.7 eV on Mn)", "starting_structure": "a calculated one from the Open Quantum Materials Database"}, "values": {"electron_mass_mₑ": 10, "electron_masses_by_direction_mₑ": {"along b": 5.5, "at 4° from a": 10, "at 4° from the normal to the ab plane": "over 50"}, "electron_density_of_states_mass_mₑ": 6.4, "effective_density_of_conduction_states_at_300_K_per_cm3": 4.1e+20, "distance_to_the_next_conduction_band_of_its_spin_eV": 0.22, "hole_mass_mₑ": 4.0, "hole_masses_by_direction_mₑ": {"along a": 2.2, "along b": 3.6, "normal to the ab plane": 46}, "hole_density_of_states_mass_mₑ": 6.5, "effective_density_of_valence_states_at_300_K_per_cm3": 4.1e+20, "distance_to_the_next_valence_band_of_its_spin_eV": 0.29}, "ground_state": {"method": "r²SCAN+U", "program": "dft", "energy_above_hull_meV_per_atom": 75, "magnetic_order": "antiferromagnetic"}, "notes_on_the_results": {"notes": ["Electrons: 5.55 mₑ along b, 10.5 at 4° from a and 52 at 4° from the normal to the ab plane, with a harmonic mean of 10.2. Their density-of-states mass, with all bands and valleys, is 6.44 mₑ. At the edge's own wavevector, the next band of its spin lies 0.36 eV higher. Among the states within 0.1 eV of the edge, that vertical distance falls to about 0.22 eV.", "The gap of these bands, 0.66 eV, is well under HSE06's, 1.84, but HSE06 can overstate the gaps of such compounds, so either may be the nearer.", "The magnetic cell is twice as large as the crystal's primitive cell. That folds the bands, so the next band can be the same one, brought from another wavevector.", "The remaining notes are on the crystal's structure and ground state.", "The crystal has moments on Ir, which has no U, and in our tests on such compounds the gap in r²SCAN+U was typically a third of HSE06's."], "on_the_method": {"known_error": "We have no test on magnets or on bands as narrow as its electrons' and holes', whose masses depend strongly on the functional and the U, and whose real carriers often hop as small polarons."}}, "run_times": {"this_property": ["r²SCAN+U single point with band energies, 5 runs (20 atoms, 225 k-points, spin-polarised): from 29 s (bands at 93 k-points) to 3.7 min (bands at 301 k-points) on 16 vCPUs, summing to 8.4 min.", "BoltzTraP2, band interpolation and Boltzmann transport (20 atoms, 10 bands, 354 irreducible k-points): 7 s on 4 vCPUs (AMD EPYC).", "Together these used 2.3 vCPU-hours."]}}